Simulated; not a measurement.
{"formula": "YSnBi2", "space_group": "P4/mmm", "property": "orbital make-up of the electronic states", "method": {"name": "r²SCAN+rVV10, with Löwdin's projections of the states", "program": "our DFT code", "known_error": "In our tests on 61 crystals, our DFT code and VASP agreed within 0.05 eV on a centre and 1 point on a share nine times in ten, but another choice of orbitals often changes a share by 10 to 60% of itself, and typically moves a centre by 0.1 eV, or by 0.3 for an early metal's d and 0.7 for a metal's p."}, "notes": ["Our DFT code projects the states on free atoms' orbitals, made orthogonal by Löwdin's method, and our own script averages over energy, so counts and shares are approximate.", "A shell's centre is the mean energy of the middle 80% of its filled states, over all its element's atoms, and its marks are the means around their 10% and 90% points. Its count includes its share of the bonds, so a formally empty shell has one too.", "Energies are from the Fermi level, and states are counted down to −17 eV. A shell may have gaps between its marks, so its centre is a mean and needn't be a level. Weight in a distant band can pull a mark far out, and the centre too.", "Densities of states are of both spins, and are converged to about 5%, except beside narrow peaks and in dips. Those at the Fermi level are averaged over about 0.1 eV, so beside a steep edge they take in its tail.", "The rest of the states lies in shells that aren't named, such as most elements' outer s, or in no orbital, as between the atoms. Most metals' empty p shells aren't projected on, so their neighbours' counts and shares take in part of that weight.", "The d shell of Y is wide enough to take in part of the neighbours' states, so its weight in the filled states and at the Fermi level can be too high.", "These states are calculated without spin–orbit coupling, which would split Bi 6p and Sn 5p."], "values": {"filled_shells": {"Y 4d": {"electrons_per_atom": 2.2, "centre_eV": -2.27, "lower_mark_eV": null, "upper_mark_eV": -0.4}, "Sn 5s": {"electrons_per_atom": 1.7, "centre_eV": -6.99, "lower_mark_eV": -8.8, "upper_mark_eV": -2.5}, "Sn 5p": {"electrons_per_atom": 2.2, "centre_eV": -2.98, "lower_mark_eV": null, "upper_mark_eV": -0.6}, "Bi 6s": {"electrons_per_atom": 1.8, "centre_eV": -11.05, "lower_mark_eV": -12.4, "upper_mark_eV": -6.1}, "Bi 6p": {"electrons_per_atom": 3.3, "centre_eV": -2.85, "lower_mark_eV": -6.3, "upper_mark_eV": -0.8}}, "states_at_the_fermi_level_per_eV_per_atom": 0.49, "mean_states_per_eV_per_atom_in_ranges_from_the_fermi_level": {"−1.5 to 0 eV": 0.51, "−0.3 to 0 eV": 0.5, "0 to 0.3 eV": 0.48, "0 to 1.5 eV": 0.65}, "shares_at_the_fermi_level_percent": {"Bi 6p": 38, "Y 4d": 31, "Sn 5p": 21, "Bi 6s": 4, "Sn 5s": 3, "the rest": 4}, "states_at_the_fermi_level_per_eV_per_atom_of_its_element": {"Y 4d": 0.61, "Sn 5s": 0.051, "Sn 5p": 0.4, "Bi 6s": 0.041, "Bi 6p": 0.37}}, "structure": {"cell": {"a": 4.227, "c": 6.45}, "sites": [["Y", "1a", 0, 0, 0], ["Sn", "1b", 0, 0, 0.5], ["Bi", "2h", 0.5, 0.5, 0.243]], "relaxed_in": "r²SCAN+rVV10", "starting_structure": "a calculated one from the Alexandria database"}, "ground_state": {"method": "r²SCAN+rVV10", "program": "our DFT code", "energy_above_hull_meV_per_atom": 147, "magnetic_order": "none"}, "notes_on_the_results": {"notes": ["Part of Y 4d lies far down, among the s bands, which pull its lower mark down to −8.3 eV, so that isn't given as a value.", "Part of Sn 5p lies far down, among the s bands, which pull its lower mark down to −8.3 eV, so that isn't given as a value.", "Within 1.5 eV of the Fermi level the density of states, per eV and atom and averaged over about 0.1 eV, is highest (0.86) at +1.25 eV. Within 1.5 eV of the Fermi level it is lowest (0.44) at −0.50 eV."]}, "run_times": {"this_property": ["Our DFT code, r²SCAN+rVV10 single point with density of states (4 atoms, 486 k-points, 2,560-point k-mesh for the density of states): 42 s on 4 vCPUs (AMD EPYC)."]}}